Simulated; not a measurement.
{"series": "Loss of OiPr from Ge(OiPr)3Z as a radical, in the gas", "what_changes": "the ligand Z, which stays", "about": "These values are gathered from the members' own records, and the series may have further members that aren't given here. A pair of members is compared in the methods that have both. The methods disagree on it if two put it in opposite orders, each by more than any stated margin, and it's otherwise too close to tell if one is within that margin. Signs are counted likewise. A percentage is null where the mean size is within the margin. Agreement between methods doesn't show that they're right.", "quantities": [{"quantity": "the reaction's enthalpy at 298 K, in kJ/mol", "methods_and_checks": ["Single points, in Gaussian bases, on PBE0-D3(BJ) structures, with shared vibrational and spin–orbit terms. CCSD(T) is in a triple-zeta basis, with MP2's correction to quadruple zeta. A member may never have been made. The check that follows covers only the members that are marked as within it. On 36 measured main-group bond enthalpies (nearly all to H, halogens or alkyls, and none of them to Ga or In), ωB97M-V is off by a mean of 10 kJ/mol (3.1%), and passes the marks that were set beforehand."], "members": [{"member": "GeCl(OiPr)3 (Z = Cl)", "ωB97M-V": 377.1, "PBE0-D3(BJ)": 359.0, "r²SCAN-D4": 348.8, "ωB97M(2)": 391.1, "CCSD(T)": 398.3}, {"member": "Ge(NMe2)(OiPr)3 (Z = NMe2, dimethylamido)", "ωB97M-V": 382.5, "PBE0-D3(BJ)": 360.0, "r²SCAN-D4": 345.4, "ωB97M(2)": 393.2, "CCSD(T)": 400.9}, {"member": "Ge(OiPr)4 (Z = OiPr, isopropoxo)", "ωB97M-V": 391.3, "PBE0-D3(BJ)": 371.8, "r²SCAN-D4": 362.0, "ωB97M(2)": 402.1}], "agreement": {"margin": 4.0, "all methods": {"on_each_member's_sign": {"agree": 3, "disagree": 0}, "on_each_pair's_order": {"agree": 2, "disagree": 0, "too_close_to_tell": 1}}, "PBE0-D3(BJ) against ωB97M-V": {"on_each_member's_sign": {"agree": 3, "disagree": 0}, "on_each_pair's_order": {"agree": 2, "disagree": 0, "too_close_to_tell": 1}, "mean_difference": -20.0, "mean_absolute_difference_as_percent_of_the_mean_size": 5.2, "mean_absolute_difference_in_changes_between_members_as_percent_of_their_mean_size": 31.0}, "r²SCAN-D4 against ωB97M-V": {"on_each_member's_sign": {"agree": 3, "disagree": 0}, "on_each_pair's_order": {"agree": 2, "disagree": 0, "too_close_to_tell": 1}, "mean_difference": -31.6, "mean_absolute_difference_as_percent_of_the_mean_size": 8.2, "mean_absolute_difference_in_changes_between_members_as_percent_of_their_mean_size": 62.0}, "ωB97M(2) against ωB97M-V": {"on_each_member's_sign": {"agree": 3, "disagree": 0}, "on_each_pair's_order": {"agree": 2, "disagree": 0, "too_close_to_tell": 1}, "mean_difference": 11.8, "mean_absolute_difference_as_percent_of_the_mean_size": 3.1, "mean_absolute_difference_in_changes_between_members_as_percent_of_their_mean_size": 23.2}, "CCSD(T) against ωB97M-V": {"on_each_member's_sign": {"agree": 2, "disagree": 0}, "on_each_pair's_order": {"agree": 0, "disagree": 0, "too_close_to_tell": 1}, "mean_difference": 19.8, "mean_absolute_difference_as_percent_of_the_mean_size": 5.2, "mean_absolute_difference_in_changes_between_members_as_percent_of_their_mean_size": 51.9}}}, {"quantity": "the length of the bond that breaks, in Å", "methods_and_checks": ["Relaxed in PBE0-D3(BJ), in the DFT code. On 33 measured gas-phase bond lengths, PBE0-D3(BJ) is off by a mean of 0.009 Å (0.5%), and passes the marks that were set beforehand."], "members": [{"member": "GeCl(OiPr)3 (Z = Cl)", "PBE0-D3(BJ)": 1.739}, {"member": "Ge(NMe2)(OiPr)3 (Z = NMe2, dimethylamido)", "PBE0-D3(BJ)": 1.761}, {"member": "Ge(OiPr)4 (Z = OiPr, isopropoxo)", "PBE0-D3(BJ)": 1.751}]}]}